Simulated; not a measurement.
{"formula": "FrCl3", "space_group": "Pnma", "property": "refractive index and optical absorption", "method": {"name": "r²SCAN+rVV10 by independent particles, moved to HSE06's gap, without excitons, local fields, phonons or spin–orbit coupling", "program": "dft", "known_error": "In our tests on 54 crystals with direct gaps over 1.2 eV, it missed the refractive index measured below the gap by 3% on average, while Abbe numbers were about a quarter too high, and absorption near the edge was often only half the measured."}, "notes": ["Local fields, which are strong in a molecule or a molecular ion, would lower the index most along its bonds, and can halve the birefringence.", "The onsets share the error of HSE06's gap. In our tests on 150 semiconductors to which it gave 1 to 4 eV, HSE06 missed the measured gap by 0.3 eV on average, and was up to about 1 eV too narrow in ionic ones.", "The remaining notes are on the crystal's structure and ground state.", "Nearly all the compounds of Fr from which the hull is built are copies of like elements' compounds, so a missing competing phase is likelier than usual.", "DFT overbinds the Cl₃⁻ ion. In our test of the free ion, Cl⁻ and Cl₂ bind by 1.07 eV in CCSD(T), but by 1.50 in r²SCAN and 1.29 in HSE06. So a crystal that holds it can seem more stable than it is, by about that difference for each ion. In our tests on three salts of Br₃⁻ and I₃⁻, which are measured from the solid halogens, r²SCAN and HSE06 differed by under 0.1 eV, against 0.6 to 0.7 for those of F₃⁻.", "The gap of a halide in r²SCAN+rVV10 is typically 25 to 35% too narrow, by our tests."], "values": {"refractive_index_at_long_wavelengths": 1.89, "electronic_permittivity": 3.58, "refractive_index_at_589_nm": 1.98, "refractive_index_at_589_nm_by_polarisation": {"along a": 2.11, "along b": 1.61, "along c": 2.16}, "birefringence_at_long_wavelengths": 0.455, "birefringence_at_589_nm": 0.553, "abbe_number": 14, "onset_of_direct_absorption_at_1_per_μm_eV": 3.92, "onset_above_band_gap_eV": 0.1, "onset_of_direct_absorption_at_10_per_μm_eV": 4.65, "direct_absorption_at_589_nm_per_μm": 0, "efficiency_of_an_ideal_solar_cell_0.5_μm_thick_by_direct_absorption_percent": 0.1}, "structure": {"cell": {"a": 8.868, "b": 6.401, "c": 9.634}, "sites": [["Fr", "4c", 0.1966, 0.25, 0.0531], ["Cl", "4c", 0.1067, 0.25, 0.5794], ["Cl", "4c", 0.2983, 0.25, 0.3998], ["Cl", "4c", 0.4399, 0.25, 0.7508]], "relaxed_in": "r²SCAN+rVV10", "starting_structure": "a guess, made by putting other elements into another crystal's structure, with its cell estimated from like compounds, by learned potentials and a fit to DFT's volumes"}, "ground_state": {"method": "r²SCAN+rVV10", "program": "dft", "energy_above_hull_meV_per_atom": 0, "magnetic_order": "none"}, "notes_on_the_results": {"notes": ["Every transition is moved up by 1.04 eV, which makes the least direct gap 3.86 eV, as in HSE06. The band gap in HSE06 is 3.81 eV, and without phonons nothing is absorbed between the two.", "The transition across r²SCAN+rVV10's least direct gap, at Γ, is forbidden or nearly so: its Kane energy 2|p|²/m is under 0.01 eV. The first transition at that point whose mean Kane energy is 1 eV or more lies 0.92 eV higher.", "Some polarisation reaches 1 per μm at 3.90 eV, and at 4.47 eV all of them do, a spread of 0.57 eV. By axis, it is first reached at 3.90 eV along a, 4.47 eV along b and 3.93 eV along c.", "Up to 11 eV, the mean ε₂, smoothed by 0.1 eV, has peaks of 26 at 4.8 eV and 0.14 at 6.4 eV."]}, "run_times": {"this_property": ["HSE06 single point with band energies (16 atoms, 24 k-points, bands at 5 k-points): 29 s on 32 vCPUs (Intel Xeon).", "r²SCAN+rVV10 single point with independent-particle optics, 2 runs (16 atoms, 36 k-points): 2.0 min (1 k-point for the optics, 38 empty bands) and 29 min (94 empty bands, k·p interpolation between the k-points) on 4 vCPUs (Intel Xeon).", "Together these used 2.3 vCPU-hours."]}}